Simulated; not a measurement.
{"molecule": "TiCl3(NEt2)", "what": "How trichloro(diethylamido)titanium ionises, takes up an electron and breaks into ions, in the gas", "formula": "C4H10Cl3NTi", "ligands": {"NEt2": "diethylamido"}, "about": "Each species is calculated as one molecule in vacuum, in its lowest form found. Molecules are chosen to fill series, and some have never been made.", "series": ["The ions of MCl3(NEt2), in the gas", "The ions of TiCl3X, in the gas", "The ions of TiClₙ(NEt2), in the gas", "The ions of TiCl₄₋ₙ(NEt2)ₙ, in the gas", "Ions by the loss of Cl from MCl3(NEt2), in the gas", "Ions by the loss of Cl from TiCl3X, in the gas", "Ions by the loss of NEt2 from MCl3(NEt2), in the gas", "Ions by the loss of X from TiCl3X, in the gas", "Ions by the loss of NEt2 from TiClₙ(NEt2), in the gas"], "method": {"program": "PySCF 2.15.1, with density fitting. Our own code converges most of its orbitals, by direct minimisation, moves the atoms, and does some of its sums in a faster order.", "structures": "Relaxed in ωB97X-D3(BJ) and def2-TZVP (def2-SVP on C and H past 12 atoms), with core potentials beyond Kr, and with diffuse s and p functions for an anion. Differences of its forces gave the harmonic vibrations. Hirshfeld's charges and spins rest on spherical, spin-restricted Hartree–Fock atoms in their ground configurations, with fractional fillings.", "search": "A neutral's shapes, conformers and spins were searched with the learned potential OrbMol-v2, and then with DFT. Each ion was relaxed in its likely spins, first in def2-SVP, from the neutral's structure, from forms that the potential proposed and, with up to 8 atoms, from stretched and bent ones. It's the lowest form that any start reached, even if its bonds changed. Other isomers weren't searched for, and may lie lower. For TiCl2(NEt2)⁺, a low form with other bonds that the search had passed over was then tried in ωB97M-V. Whatever its spin, such a further form is given only if, with the shared terms, it's over 0.05 eV below the first in ωB97M-V, and below it in another functional too.", "energies": "Differences of single points on those structures, with all electrons and scalar relativity (X2C), in x2c-TZVPPall with diffuse s, p and d functions (on H, x2c-TZVPall with a diffuse s). Each electronic state is the lowest found in ωB97X-D3(BJ), and the other methods start from it. Open shells are unrestricted, and so is a singlet where that was found to lower it. The main method is ωB97M-V, whose VV10 term is added after convergence, and B2GP-PLYP is a double hybrid. Each species has the spin that is lowest in ωB97M-V, unless all three other functionals put another lower. PBE0, and r²SCAN more so, tend to spread a hole or an extra electron too widely, which makes such ions too stable. An anion counts only if it holds its electron, in ωB97M-V and at its own structure, since the energy of one that doesn't depends on the basis.", "shared_terms": "Every method's value includes the same spin–orbit shift, from two-component X2C with Boettger's screening, in a split-valence basis, with 30% exact and 70% non-collinear Slater exchange, whose spin part is scaled where a transition metal's spin would otherwise change. In tests that scaling itself lowered a state by up to 0.14 eV (2% of an ionisation energy), and which states had it isn't recorded. The shift can also miss much of a degenerate level's lowering, which matters most in small radicals of heavy metals. Adiabatic values and thresholds are for 0 K, with the same unscaled zero-point energies. Vertical ones have none. An affinity is positive where the anion lies below the neutral.", "neutrals_whose_search_was_refined_in_PBE0-D3(BJ)_in_dft": ["TiCl3(NEt2)", "TiCl2(NEt2)", "TiCl3", "NEt2"]}, "checks_against_measurements": ["On 24 measured vertical ionisation energies of transition metals' compounds (d⁰ and d¹⁰ halides and oxides, metallocenes and two carbonyls), ωB97M-V is off by a mean of 0.22 eV (2.3%), which passes the limit of 5% that was set beforehand, as do its trends. It had no case like this one, so this counts as unchecked.", "On 23 measured adiabatic ionisation energies of transition metals' compounds (small oxides, carbonyls, Cp compounds and three monofluorides), ωB97M-V is off by a mean of 0.22 eV (2.9%), which passes the limit of 5% that was set beforehand, as do its trends. It had no case like this one, so this counts as unchecked.", "On 36 measured adiabatic electron affinities of transition metals' compounds (mostly oxides and carbonyls, with only two halides), ωB97M-V is off by a mean of 0.20 eV (9.8%), which passes the limit of 12% that was set beforehand, as do its trends. It had no case like this one, so this counts as unchecked.", "On 14 measured vertical detachment energies (two thirds of them of metal halides' closed-shell anions), ωB97M-V is off by a mean of 0.13 eV (2.7%), but that is too few to judge. It gave no value for 1 more. Its mean signed error is -2.0%, and its largest is 0.22 eV. Its differences between related molecules are 17% off, and 5 of the 5 that are clearly not zero have the right sign. The other methods' mean errors are PBE0-D3(BJ) 11.1% on 14, r²SCAN-D4 15.0% on 14, B2GP-PLYP-D3(BJ) 5.4% on 14, CCSD(T) 1.2% on 14.", "On 16 measured thresholds of dissociative ionisation (of halomethanes, three hydrides and three carbonyls), ωB97M-V is off by a mean of 0.25 eV (2.1%), which passes the limit of 3% that was set beforehand, as do its trends. It had no case like this one, so this counts as unchecked.", "Vertical affinities and the other thresholds have no check of their own."], "check_of_the_search": "120 of these molecules, of up to 25 atoms, were drawn at random and calculated again from other starts, with twice the search. Of 63 main-group ones, 59 kept their ionisation energies and adiabatic affinity within 0.05 eV (about 0.5% of an ionisation energy), and in 1 a value changed by over 0.2 eV or only one search found the ion. Of 57 with a transition metal, 54 kept their ionisation energies and adiabatic affinity within 0.05 eV (about 0.5% of an ionisation energy), and in none a value changed by over 0.2 eV or only one search found the ion.", "check_in_a_second_code": "Psi4 1.11 repeated ωB97M-V's single points for 56 small molecules drawn at random, from its own first guess and with no search for the electronic state. Of 99 adiabatic ionisation energies and affinities, 88 agree within 0.02 eV (about 0.2% of an ionisation energy, or 1% of an affinity), and 9 differ by over 0.1 eV. In 8 of those Psi4's total energies are the higher, as they would be if it stopped in a higher state. The median difference is 0.3 meV. ", "doubts": ["For 53 smaller compounds of Ti(IV), ωB97M-V's adiabatic affinities were a median 0.24 eV (14%) above CCSD(T)'s, its covalent bond energies 0.31 eV (8%) below, and its thresholds of attachment 0.37 eV (15%) below. The double hybrid's medians were within about 0.1 eV.", "Some of these results are doubtful; see the notes after them."], "ionisation": {"vertical_ionisation_energy": {"eV": {"ωB97M-V": 9.24, "PBE0-D3(BJ)": 9.03, "r²SCAN-D4": 8.87, "B2GP-PLYP-D3(BJ)": 9.28}, "agreement": "They agree on its sign, and span 0.41 eV (4% of ωB97M-V's).", "of_which_eV": {"spin–orbit": 0.0}}, "adiabatic_ionisation_energy": {"eV": {"ωB97M-V": 8.56, "PBE0-D3(BJ)": 8.41, "r²SCAN-D4": 8.3, "B2GP-PLYP-D3(BJ)": 8.6}, "agreement": "They agree on its sign, and span 0.30 eV (4% of ωB97M-V's).", "of_which_eV": {"zero-point": -0.02, "spin–orbit": 0.0}}, "the_ion's_relaxation_from_the_neutral's_structure_in_ωB97M-V_eV": -0.66, "the_orbital_that_is_emptied_in_ωB97M-V": {"percent_on": {"N 2p": 56, "Ti 3d": 12, "Cl 3p": 11, "C 2p": 10, "H 1s": 8}, "rms_radius_Å": 1.8, "without_that_electron_it_is_a": "doublet"}}, "attachment": {"vertical_electron_affinity": {"eV": {"ωB97M-V": 1.7, "PBE0-D3(BJ)": 1.51, "r²SCAN-D4": 1.16, "B2GP-PLYP-D3(BJ)": 1.26}, "agreement": "They agree on its sign, and span 0.54 eV (32% of ωB97M-V's).", "of_which_eV": {"spin–orbit": 0.0}}, "adiabatic_electron_affinity": {"eV": {"ωB97M-V": 2.31, "PBE0-D3(BJ)": 2.07, "r²SCAN-D4": 1.74, "B2GP-PLYP-D3(BJ)": 1.83}, "agreement": "They agree on its sign, and span 0.57 eV (25% of ωB97M-V's).", "of_which_eV": {"zero-point": 0.06, "spin–orbit": 0.0}}, "anion's_vertical_detachment_energy": {"eV": {"ωB97M-V": 2.72, "PBE0-D3(BJ)": 2.46, "r²SCAN-D4": 2.03, "B2GP-PLYP-D3(BJ)": 2.15}, "agreement": "They agree on its sign, and span 0.69 eV (25% of ωB97M-V's).", "of_which_eV": {"spin–orbit": 0.0}}, "the_ion's_relaxation_from_the_neutral's_structure_in_ωB97M-V_eV": -0.55, "the_extra_electron's_orbital_in_the_relaxed_anion_in_ωB97M-V": {"percent_on": {"Ti 3d": 80, "Cl 3p": 12, "beyond the free atoms' filled and partly filled shells": 8}, "rms_radius_Å": 1.3, "without_that_electron_it_is_a": "singlet"}}, "breaking": {"a_threshold_is": "The least energy that an electron has to bring, for two parts at rest in their lowest forms. An ion can appear later than that, since no barrier or rate of breaking is calculated, and attachment happens only at the molecule's resonances, which aren't calculated either. A negative threshold means that the step gives out energy. To break a bond into neutrals or an ion pair, an electron usually has to excite the molecule first, which can take several eV more than the energy given. Only the breaks that are listed were calculated, and another, such as one within a ligand or the loss of H2 or HX, may need less.", "breaks": [{"parts": [{"species": "TiCl2(NEt2)", "name": "dichloro(diethylamido)titanium", "spins": {"TiCl2(NEt2)": "doublet", "TiCl2(NEt2)⁺": "singlet", "TiCl2(NEt2)⁻": "triplet"}, "in_ωB97M-V_eV": {"adiabatic ionisation energy, to TiCl2(NEt2)⁺ (rearranged)": 7.43, "adiabatic electron affinity": 1.36}, "notes": ["TiCl2(NEt2)⁺ has 2 new Ti–C contacts at a bonding distance (2.31, 2.44 Å).", "In the search's def2-SVP, the lowest form with the neutral's bonds is a singlet 0.3 eV higher, which may not be a minimum."]}, {"species": "Cl", "name": "chlorine atom", "spins": {"Cl": "doublet", "Cl⁺": "triplet", "Cl⁻": "singlet"}, "in_ωB97M-V_eV": {"adiabatic ionisation energy": 12.99, "adiabatic electron affinity": 3.59}}], "thresholds": [{"bond dissociation energy at 0 K": "TiCl3(NEt2) → TiCl2(NEt2) + Cl", "eV": {"ωB97M-V": 3.99, "PBE0-D3(BJ)": 4.12, "r²SCAN-D4": 4.43, "B2GP-PLYP-D3(BJ)": 4.39}, "agreement": "They agree on its sign, and span 0.44 eV (11% of ωB97M-V's).", "of_which_eV": {"zero-point": -0.06, "spin–orbit": -0.04}}, {"dissociative ionisation": "e⁻ + TiCl3(NEt2) → TiCl2(NEt2)⁺ (rearranged) + Cl + 2 e⁻", "eV": {"ωB97M-V": 11.43, "PBE0-D3(BJ)": 11.35, "r²SCAN-D4": 11.42, "B2GP-PLYP-D3(BJ)": 11.39}, "agreement": "They agree on its sign, and span 0.08 eV (1% of ωB97M-V's).", "of_which_eV": {"zero-point": -0.05, "spin–orbit": -0.04}, "dissociation_energy_of_TiCl3(NEt2)⁺_into_these_in_ωB97M-V_eV": 2.86}, {"dissociative ionisation": "e⁻ + TiCl3(NEt2) → TiCl2(NEt2) + Cl⁺ + 2 e⁻", "eV": {"ωB97M-V": 16.98, "PBE0-D3(BJ)": 17.1, "r²SCAN-D4": 17.45, "B2GP-PLYP-D3(BJ)": 17.27}, "agreement": "They agree on its sign, and span 0.47 eV (3% of ωB97M-V's).", "of_which_eV": {"zero-point": -0.06, "spin–orbit": -0.01}, "dissociation_energy_of_TiCl3(NEt2)⁺_into_these_in_ωB97M-V_eV": 8.42}, {"dissociative attachment": "e⁻ + TiCl3(NEt2) → TiCl2(NEt2)⁻ + Cl", "eV": {"ωB97M-V": 2.64, "PBE0-D3(BJ)": 2.88, "r²SCAN-D4": 3.34, "B2GP-PLYP-D3(BJ)": 3.26}, "agreement": "They agree on its sign, and span 0.70 eV (27% of ωB97M-V's).", "of_which_eV": {"zero-point": -0.14, "spin–orbit": -0.04}, "dissociation_energy_of_TiCl3(NEt2)⁻_into_these_in_ωB97M-V_eV": 4.94}, {"dissociative attachment": "e⁻ + TiCl3(NEt2) → TiCl2(NEt2) + Cl⁻", "eV": {"ωB97M-V": 0.41, "PBE0-D3(BJ)": 0.6, "r²SCAN-D4": 0.85, "B2GP-PLYP-D3(BJ)": 0.88}, "agreement": "They agree on its sign, and span 0.47 eV (115% of ωB97M-V's).", "of_which_eV": {"zero-point": -0.06, "spin–orbit": 0.0}, "dissociation_energy_of_TiCl3(NEt2)⁻_into_these_in_ωB97M-V_eV": 2.71}, {"ion pair": "e⁻ + TiCl3(NEt2) → TiCl2(NEt2)⁺ (rearranged) + Cl⁻ + e⁻", "eV": {"ωB97M-V": 7.84, "PBE0-D3(BJ)": 7.83, "r²SCAN-D4": 7.85, "B2GP-PLYP-D3(BJ)": 7.88}, "agreement": "They agree on its sign, and span 0.05 eV (1% of ωB97M-V's).", "of_which_eV": {"zero-point": -0.05, "spin–orbit": 0.0}}]}, {"parts": [{"species": "TiCl3", "name": "titanium trichloride", "spins": {"TiCl3": "doublet", "TiCl3⁺": "singlet", "TiCl3⁻": "triplet"}, "in_ωB97M-V_eV": {"adiabatic ionisation energy": 9.18, "adiabatic electron affinity": 2.18}}, {"species": "NEt2", "name": "diethylaminyl radical", "spins": {"NEt2": "doublet", "NEt2⁺": "singlet", "NEt2⁻": "singlet"}, "in_ωB97M-V_eV": {"adiabatic ionisation energy, to NEt2⁺ (rearranged)": 5.09, "adiabatic electron affinity": 0.66}, "notes": ["NEt2⁺ has 1 stretched or broken C–H bond (1.97 Å) and 1 new N–H contact at a bonding distance (1.02 Å).", "In the search's def2-SVP, the lowest form with the neutral's bonds is a triplet 3.6 eV higher, which may not be a minimum."]}], "thresholds": [{"bond dissociation energy at 0 K": "TiCl3(NEt2) → TiCl3 + NEt2", "eV": {"ωB97M-V": 2.91, "PBE0-D3(BJ)": 3.01, "r²SCAN-D4": 3.18, "B2GP-PLYP-D3(BJ)": 3.44}, "agreement": "They agree on its sign, and span 0.53 eV (18% of ωB97M-V's).", "of_which_eV": {"zero-point": -0.15, "spin–orbit": 0.0}}, {"dissociative ionisation": "e⁻ + TiCl3(NEt2) → TiCl3⁺ + NEt2 + 2 e⁻", "eV": {"ωB97M-V": 12.08, "PBE0-D3(BJ)": 11.98, "r²SCAN-D4": 11.85, "B2GP-PLYP-D3(BJ)": 12.19}, "agreement": "They agree on its sign, and span 0.34 eV (3% of ωB97M-V's).", "of_which_eV": {"zero-point": -0.13, "spin–orbit": 0.0}, "dissociation_energy_of_TiCl3(NEt2)⁺_into_these_in_ωB97M-V_eV": 3.52}, {"dissociative ionisation": "e⁻ + TiCl3(NEt2) → TiCl3 + NEt2⁺ (rearranged) + 2 e⁻", "eV": {"ωB97M-V": 8.0, "PBE0-D3(BJ)": 8.17, "r²SCAN-D4": 8.44, "B2GP-PLYP-D3(BJ)": 8.5}, "agreement": "They agree on its sign, and span 0.50 eV (6% of ωB97M-V's).", "of_which_eV": {"zero-point": -0.02, "spin–orbit": 0.0}, "dissociation_energy_of_TiCl3(NEt2)⁺_into_these_in_ωB97M-V_eV": -0.56}, {"dissociative attachment": "e⁻ + TiCl3(NEt2) → TiCl3⁻ + NEt2", "eV": {"ωB97M-V": 0.73, "PBE0-D3(BJ)": 0.97, "r²SCAN-D4": 1.34, "B2GP-PLYP-D3(BJ)": 1.44}, "agreement": "They agree on its sign, and span 0.71 eV (97% of ωB97M-V's).", "of_which_eV": {"zero-point": -0.17, "spin–orbit": 0.0}, "dissociation_energy_of_TiCl3(NEt2)⁻_into_these_in_ωB97M-V_eV": 3.03}, {"dissociative attachment": "e⁻ + TiCl3(NEt2) → TiCl3 + NEt2⁻", "eV": {"ωB97M-V": 2.25, "PBE0-D3(BJ)": 2.43, "r²SCAN-D4": 2.58, "B2GP-PLYP-D3(BJ)": 2.77}, "agreement": "They agree on its sign, and span 0.52 eV (23% of ωB97M-V's).", "of_which_eV": {"zero-point": -0.23, "spin–orbit": 0.0}, "dissociation_energy_of_TiCl3(NEt2)⁻_into_these_in_ωB97M-V_eV": 4.55}, {"ion pair": "e⁻ + TiCl3(NEt2) → TiCl3⁻ + NEt2⁺ (rearranged) + e⁻", "eV": {"ωB97M-V": 5.82, "PBE0-D3(BJ)": 6.14, "r²SCAN-D4": 6.6, "B2GP-PLYP-D3(BJ)": 6.5}, "agreement": "They agree on its sign, and span 0.78 eV (13% of ωB97M-V's).", "of_which_eV": {"zero-point": -0.05, "spin–orbit": 0.0}}]}], "notes": ["In ωB97M-V the lowest dissociative ionisation here is e⁻ + TiCl3(NEt2) → TiCl3 + NEt2⁺ (rearranged) + 2 e⁻, at 8.00 eV. It's the lowest in the other methods too.", "Of the thresholds given, the lowest whose ion keeps its own bonds is e⁻ + TiCl3(NEt2) → TiCl3⁺ + NEt2 + 2 e⁻, at 12.08 eV.", "In ωB97M-V the form found of TiCl3(NEt2)⁺ lies 0.56 eV above TiCl3 and NEt2⁺ (rearranged), so it's at best metastable, and a loose complex of those would be lower.", "In ωB97M-V the lowest dissociative attachment here is e⁻ + TiCl3(NEt2) → TiCl2(NEt2) + Cl⁻, at 0.41 eV. It's the lowest in the other methods too."]}, "structures": [{"species": "TiCl3(NEt2)", "spin": "singlet", "in_ωB97X-D3(BJ)": {"parts": [{"part": "Ti", "count": 1, "Hirshfeld_charge_e": 0.42}, {"part": "Cl", "count": 1, "distances_Å": {"Ti–Cl": 2.186}, "Hirshfeld_charge_e": -0.15}, {"part": "Cl", "count": 2, "distances_Å": {"Ti–Cl": 2.207}, "Hirshfeld_charge_e": -0.19}, {"part": "NEt2", "count": 1, "distances_Å": {"Ti–N": 1.807}, "Hirshfeld_charge_e": 0.09}], "angles_degrees": {"Cl–Ti–Cl": [111, 112], "Cl–Ti–N": [107, 108]}, "zero_point_energy_eV": 3.935, "atoms_Å": "Ti 0.000 0.000 0.000; Cl 0.108 1.154 1.853; Cl -1.399 -1.694 0.209; Cl -0.552 1.273 -1.718; C 3.293 -2.001 1.018; C 2.884 -0.633 0.480; N 1.649 -0.674 -0.298; C 1.641 -1.432 -1.555; C 2.561 -0.843 -2.617; H 3.545 -2.704 0.209; H 4.183 -1.901 1.659; H 2.481 -2.440 1.618; H 3.688 -0.205 -0.143; H 2.723 0.066 1.313; H 0.605 -1.443 -1.941; H 1.881 -2.488 -1.344; H 2.301 0.209 -2.807; H 3.618 -0.895 -2.314; H 2.456 -1.402 -3.559"}}, {"species": "TiCl3(NEt2)⁺", "spin": "doublet", "⟨S²⟩_in_ωB97M-V": 0.76, "starts_relaxed": {"by the learned potential": 28, "by DFT": 3}, "in_ωB97X-D3(BJ)": {"parts": [{"part": "Ti", "count": 1, "Hirshfeld_charge_e": 0.51, "Hirshfeld_spin": 0.02}, {"part": "Cl", "count": 3, "distances_Å": {"Ti–Cl": 2.131}, "Hirshfeld_charge_e": -0.03, "Hirshfeld_spin": 0.02}, {"part": "NEt2", "count": 1, "distances_Å": {"Ti–N": 2.023}, "Hirshfeld_charge_e": 0.57, "Hirshfeld_spin": 0.93}], "angles_degrees": {"Cl–Ti–Cl": [113, 114], "Cl–Ti–N": [103, 105, 107]}, "zero_point_energy_eV": 3.915, "atoms_Å": "Ti 0.000 0.000 0.000; Cl 0.920 1.668 0.955; Cl -0.904 -1.373 1.354; Cl -1.267 0.558 -1.618; C 3.852 -0.423 -0.342; C 2.673 -1.326 0.067; N 1.528 -1.071 -0.782; C 1.487 -1.697 -2.085; C 0.470 -2.854 -2.061; H 3.590 0.638 -0.230; H 4.700 -0.646 0.321; H 4.161 -0.613 -1.379; H 2.394 -1.136 1.115; H 2.948 -2.390 -0.040; H 2.491 -2.062 -2.350; H 1.167 -0.940 -2.820; H 0.747 -3.607 -1.309; H -0.548 -2.494 -1.851; H 0.467 -3.331 -3.051"}}, {"species": "TiCl3(NEt2)⁻", "spin": "doublet", "⟨S²⟩_in_ωB97M-V": 0.75, "starts_relaxed": {"by the learned potential": 28, "by DFT": 3}, "in_ωB97X-D3(BJ)": {"parts": [{"part": "Ti", "count": 1, "Hirshfeld_charge_e": 0.3, "Hirshfeld_spin": 0.9}, {"part": "Cl", "count": 3, "distances_Å": {"Ti–Cl": 2.32}, "Hirshfeld_charge_e": -0.34, "Hirshfeld_spin": 0.03}, {"part": "NEt2", "count": 1, "distances_Å": {"Ti–N": 1.897}, "Hirshfeld_charge_e": -0.27, "Hirshfeld_spin": 0.02}], "angles_degrees": {"Cl–Ti–Cl": [110, 111, 115], "Cl–Ti–N": [104, 107, 109]}, "zero_point_energy_eV": 3.874, "atoms_Å": "Ti 0.000 0.000 0.000; Cl 0.242 1.412 1.825; Cl -1.216 -1.895 0.578; Cl -0.830 1.191 -1.816; C 2.987 -2.031 1.139; C 2.882 -0.732 0.332; N 1.700 -0.672 -0.506; C 1.783 -1.394 -1.764; C 2.511 -0.612 -2.861; H 3.021 -2.914 0.479; H 3.896 -2.039 1.766; H 2.107 -2.138 1.793; H 3.800 -0.600 -0.278; H 2.851 0.121 1.030; H 0.756 -1.612 -2.111; H 2.261 -2.385 -1.622; H 1.976 0.331 -3.056; H 3.542 -0.367 -2.559; H 2.560 -1.190 -3.801"}}], "notes_on_the_results": {"doubts": ["ωB97M-V lies 0.32 eV outside the other functionals' range for e⁻ + TiCl3(NEt2) → TiCl3⁻ + NEt2⁺ (rearranged) + e⁻, so the main value is unsure. In smaller compounds of transition metals where it did so, CCSD(T) usually lay towards the others."]}, "run_times": ["ωB97X-D3(BJ) relaxations of a neutral species, with its vibrations, and its single points in four functionals and with spin–orbit coupling, and its ions at that structure, its Hartree–Fock orbitals and its dipole in small fields, in PySCF, 2 runs (18 to 19 atoms): 2,711 to 2,848 s each on 8 vCPUs (AMD EPYC).", "search over the ions' shapes, conformers and spins, with the learned potential OrbMol-v2, 4 runs (4 to 19 atoms): 21 to 168 s each on 4 vCPUs (AMD EPYC).", "ωB97X-D3(BJ) relaxations of a cation, with its vibrations, and its single points in four functionals and with spin–orbit coupling, in PySCF, 2 runs (18 to 19 atoms): 1,716 to 2,503 s each on 8 vCPUs (AMD EPYC).", "ωB97X-D3(BJ) relaxations of an anion, with its vibrations, and its single points in four functionals and with spin–orbit coupling, in PySCF, 2 runs (18 to 19 atoms): 3,350 to 4,629 s each on 8 vCPUs (AMD EPYC).", "ωB97X-D3(BJ) relaxations of a cation, with a single point in ωB97M-V, in PySCF (18 atoms): 65 s on 8 vCPUs (AMD EPYC).", "ωB97X-D3(BJ) relaxations of a neutral species, with its vibrations, and its single points in four functionals and with spin–orbit coupling, and its ions at that structure, its Hartree–Fock orbitals and its dipole in small fields, in PySCF, 3 runs (1 to 15 atoms): 20 to 705 s each on 4 vCPUs (AMD EPYC).", "ωB97X-D3(BJ) relaxations of a cation, with its vibrations, and its single points in four functionals and with spin–orbit coupling, in PySCF, 3 runs (1 to 15 atoms): 14 to 594 s each on 4 vCPUs (AMD EPYC).", "ωB97X-D3(BJ) relaxations of an anion, with its vibrations, and its single points in four functionals and with spin–orbit coupling, in PySCF, 3 runs (1 to 15 atoms): 13 to 838 s each on 4 vCPUs (AMD EPYC)."]}